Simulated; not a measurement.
{"formula": "LiAlO2", "space_group": "I4_1/amd", "property": "infrared spectrum", "method": {"name": "r²SCAN, from the harmonic vibrations at Γ and the Born charges", "program": "dft", "known_error": "In our tests of r²SCAN on 200 measured infrared and Raman lines of 41 crystals, half of the frequencies were within 1.6% and nine in ten within 7%, soft ones worst, but no intensity was compared with a measurement."}, "notes": ["Only a few kinds of bond are examined in naming a mode's motion, so it may also stretch others.", "The lines are at their harmonic, transverse frequencies. Stability away from Γ wasn't calculated. Intensities are areas, averaged over directions and for a mole of the formula as it's written. A relative one has the largest as 100, and is null where symmetry forbids the line. Brackets give the direction of the field that is absorbed. Only the main shares of the kinetic energy are given.", "The remaining notes are on the crystal's structure and ground state.", "The gap in r²SCAN is typically 20 to 30% too narrow, by our tests."], "values": {"infrared_active_lines": 5, "strongest_line_cm-1": 416, "its_intensity_km_per_mol": 1511, "total_intensity_km_per_mol": 2869, "highest_polar_longitudinal_frequency_cm-1": 860, "lines": [{"frequency_cm-1": 187, "symmetry": "A2u (∥ c)", "relative_intensity": 20, "raman_active": false, "kinetic_energy": "Li 87%", "motion": "stretches Li–O"}, {"frequency_cm-1": 272, "symmetry": "B1g", "relative_intensity": null, "raman_active": true, "kinetic_energy": "Li 89%", "motion": "stretches Li–O"}, {"frequency_cm-1": 320, "symmetry": "Eg", "relative_intensity": null, "raman_active": true, "kinetic_energy": "Al 71%, O 20%"}, {"frequency_cm-1": 416, "symmetry": "Eu (⊥ c)", "relative_intensity": 100, "raman_active": false, "kinetic_energy": "Al 56%, O 44%", "motion": "stretches Al–O"}, {"frequency_cm-1": 420, "symmetry": "Eg", "relative_intensity": null, "raman_active": true, "kinetic_energy": "O 65%, Al 27%"}, {"frequency_cm-1": 505, "symmetry": "A1g", "relative_intensity": null, "raman_active": true, "kinetic_energy": "O 100%"}, {"frequency_cm-1": 529, "symmetry": "Eu (⊥ c)", "relative_intensity": 20, "raman_active": false, "kinetic_energy": "O 56%, Li 42%"}, {"frequency_cm-1": 531, "symmetry": "B2u", "relative_intensity": null, "raman_active": false, "kinetic_energy": "O 100%"}, {"frequency_cm-1": 547, "symmetry": "B1g", "relative_intensity": null, "raman_active": true, "kinetic_energy": "Al 92%"}, {"frequency_cm-1": 552, "symmetry": "A2u (∥ c)", "relative_intensity": 41, "raman_active": false, "kinetic_energy": "Al 58%, O 40%", "motion": "stretches Al–O"}, {"frequency_cm-1": 580, "symmetry": "Eg", "relative_intensity": null, "raman_active": true, "kinetic_energy": "Li 82%, O 17%", "motion": "stretches Li–O"}, {"frequency_cm-1": 587, "symmetry": "Eu (⊥ c)", "relative_intensity": 9, "raman_active": false, "kinetic_energy": "O 52%, Li 47%", "motion": "stretches Li–O"}, {"frequency_cm-1": 643, "symmetry": "Eg", "relative_intensity": null, "raman_active": true, "kinetic_energy": "O 99%", "motion": "stretches Al–O"}, {"frequency_cm-1": 654, "symmetry": "B1g", "relative_intensity": null, "raman_active": true, "kinetic_energy": "O 94%", "motion": "stretches Al–O"}]}, "structure": {"origin_choice": 2, "cell": {"a": 3.866, "c": 8.303}, "sites": [["Li", "4a", 0, 0.75, 0.125], ["Al", "4b", 0, 0.25, 0.375], ["O", "8e", 0, 0.25, 0.1488]], "relaxed_in": "r²SCAN", "starting_structure": "a calculated one from the Open Quantum Materials Database"}, "ground_state": {"method": "r²SCAN", "program": "dft", "energy_above_hull_meV_per_atom": 32, "magnetic_order": "none"}, "notes_on_the_results": {"notes": ["By symmetry, the optical modes are A1g + 3B1g + 4Eg, seen in Raman spectra alone; 2A2u + 3Eu, seen in infrared spectra alone; and B2u, seen in neither.", "The Born charges, as means over directions and each element's atoms, are 1.03 for Li, 2.95 for Al and −1.99 for O. A line's dipole needn't follow from the mean Born charges, since their principal values run from −2.39 to −1.61 for O.", "The remaining notes are on the crystal's structure and ground state.", "The crystal lies 32 meV per atom above another structure of this formula, a measured one (COD 9009880) in space group R-3m."]}, "run_times": {"this_property": ["r²SCAN DFPT Γ-point phonons, permittivity and Born charges with their ground state (8 atoms, 147 k-points, further k-points of its own for the field's response): 26 s on 4 vCPUs (Intel Xeon)."]}}